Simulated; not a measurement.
{"formula": "La3Ir3O11", "space_group": "Pn-3", "property": "dilute substitutional solute", "of": {"solute": "Ag"}, "method": {"name": "r²SCAN supercell, relaxed in a fixed cell and corrected for its strain", "program": "dft", "known_error": "In pure non-magnetic metals, plain r²SCAN missed 22 measured heats of solution by 0.13 eV on average and up to 0.5, 32 changes of volume by 0.6 Å³ and up to 3.8, with transition metals' the worst, and 18 bindings with a vacancy by 0.07 eV and up to 0.2, and all three heats at saturation were 0.3 to 0.7 eV too high; no compound was checked; no magnet was checked in this functional."}, "notes": ["An element's sites are numbered in the order in which the structure lists them.", "The values leave out spin–orbit coupling.", "The remaining notes are on the crystal's structure and ground state.", "Without a U, r²SCAN can turn an insulating oxide or halide with moments into a metal.", "The magnetic orders were compared without spin–orbit coupling, which is strong on Ir, and can change which is lowest.", "r²SCAN can give a metal moments that are too large, or that the real one lacks, and can choose the wrong order."], "caution": "The crystal's structure or ground state is in some doubt; see the notes after the results.", "structure": {"origin_choice": 2, "cell": {"a": 9.501}, "sites": [["La", "4b", 0, 0, 0], ["La", "8e", 0.3863, 0.3863, 0.3863], ["Ir", "12g", 0.0926, 0.75, 0.25], ["O", "8e", 0.1444, 0.1444, 0.1444], ["O", "12f", 0.614, 0.25, 0.25], ["O", "24h", 0.042, 0.0852, 0.747]], "relaxed_in": "r²SCAN", "starting_structure": "a measured one from the Crystallography Open Database"}, "values": {"replaces": "La", "site": ["La", "4b", 0, 0, 0], "heat_of_solution_from_its_element_eV": 1.64, "chemical_potential_of_the_replaced_atom_for_that_heat_from_its_element_eV": -7.81, "heat_of_solution_at_saturation_eV": 1.64, "change_of_volume_Å3_per_solute_atom": -3.6}, "ground_state": {"method": "r²SCAN", "program": "dft", "energy_above_hull_meV_per_atom": 0, "magnetic_order": "ferrimagnetic", "kind_of_order_is_decided_in_this_method": false}, "notes_on_the_results": {"notes": ["One atom of Ag took the place of one of La or Ir or O in a ferrimagnetic supercell of 68 atoms that repeats every 9.5 Å, and the atoms were relaxed in the fixed cell. Each of 11 unlike sites was calculated.", "Its heat of solution on La1 is 1.64 eV, counted from fcc Ag (space group Fm-3m). That is for the growth of the host that favours the solute most, with a chemical potential, counted from the element at 0 K, of −7.81 eV for La, in equilibrium with O₂ gas at 1000 K and 1 bar and solid IrO₂ from the Materials Project. The heat would be 1.93 eV on Ir, 1.93 eV on Ir, 2.06 eV on La2, 2.07 eV on La2, 3.43 eV on O2, 3.46 eV on O2, 4.38 eV on O3, 4.38 eV on O3, 4.51 eV on O1 and 4.56 eV on O1, in the growth that favours each. So those differences needn't be site preferences. The Ag prefers the site of La1 to that of Ir by 0.35 eV where the host is grown poorest in La, the site of La1 to that of Ir by 0.23 eV where it is poorest in Ir, and the site of La1 to that of Ir by 0.42 eV where it is poorest in O. None of the compounds of Ag that were calculated would form first in that growth, so the heat at saturation is the same. The higher the heat at saturation, the less dissolves.", "With the Ag on La1, relaxing moves the nearest atoms: 8 O by between 0.13 Å inwards and 0.07 Å outwards. The Ag stays on the site, and as nearest neighbours has 8 O at 2.25 to 2.63 Å. By the cell's stress and the host's bulk modulus, each atom of Ag would shrink the crystal by 3.6 Å³, or 28% of a mean atom's volume. The Ag has next to no moment. It changes the crystal's net moment by −0.79 μB. The supercell loses most of its net moment, so a lone defect's effect on the moment may be very different.", "On Ir the Ag would change the volume by +3.9 Å³, has a moment of 0.19 μB along the host's, and has 6 O at 2.07 to 2.23 Å. On Ir it would change the volume by +3.9 Å³, has a moment of 0.19 μB against the host's, and has 6 O at 2.07 to 2.23 Å. On La2 it would change the volume by +2.2 Å³, has next to no moment, and has 9 O at 2.42 to 2.89 Å. On La2 it would change the volume by +2.2 Å³, has next to no moment, and has 9 O at 2.42 to 2.89 Å.", "With the Ag on O2, a check fails. It changes the moments of atoms over 5.1 Å away by up to 0.8 μB, so the supercell has left the crystal's magnetic state. With the Ag on O1, a check fails. It changes the moments of atoms over 5.3 Å away by up to 0.6 μB, so the supercell has left the crystal's magnetic state. That bears only on a much dearer site's figure.", "No site between the atoms was calculated. Each cell was relaxed again after the Ag had been pushed 0.3 Å off its place, so that no symmetry could hold it. That lowered the cell's energy by 0.05 eV for the lone Ag on O1, and the results above are for that form. That relaxation also gained 0.05 eV for the lone Ag on O1, but a later run or check failed there, so the results above leave that out. A lower form may still have been missed. Zero-point motion and the entropy of vibrations are left out.", "The remaining notes are on the crystal's structure and ground state.", "The magnetic order is undecided, since the lowest states are too close to rank with confidence.", "Spin–orbit coupling takes the ground state's largest spin moment from 0.44 to 0.14 μB."]}, "run_times": {"this_property": ["Choice of a supercell: 1 s on 16 vCPUs (AMD EPYC).", "r²SCAN single point (68 atoms, 250 k-points, spin-polarised): 3.2 min on 16 vCPUs (AMD EPYC).", "r²SCAN single point, 37 runs (68 atoms, spin-polarised): from 37 s (3×3×3 k-mesh) to 16 min (250 k-points) on 16 vCPUs, summing to 2.0 h.", "r²SCAN single point, 4 runs (68 atoms, 250 k-points, spin-polarised): 8.2 to 12 min each on 32 vCPUs (AMD EPYC), summing to 37 min.", "r²SCAN relaxation in a fixed cell, 37 runs (68 atoms, 3×3×3 k-mesh, spin-polarised): from 60 s (5 steps) to 7.3 min (10 steps) on 16 vCPUs (AMD EPYC), summing to 2.0 h.", "Together these used 84 vCPU-hours.", "Its runs, timed or not, include those on the perfect crystal, but not any shared ones behind its elements' energies and its competing phases."]}}